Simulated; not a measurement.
{"what": "the Si 2p and O 1s XPS lines at a defect", "defect": "a dangling bond on Si, backed by three Si", "place": "0.5 Å into the Si from interface 4, the lower (001) face of Si under SiO₂", "stack": "HfO₂/nitrided SiO₂ on Si(001)", "series": ["XPS lines: the dangling bonds of one stack, in a stack of HfO₂/nitrided SiO₂ on Si(001)"], "model": "The clean cell has 291 atoms and is 10.9 × 10.9 Å in the plane. It repeats 16 Å of Si, 6 Å of amorphous SiO₂, 11 Å of amorphous HfO₂ and 6 Å of amorphous SiO₂, with no vacuum. The cell is a periodic stack of 16 Å of Si(001), at its own r²SCAN lattice in the plane, and 11 Å of amorphous HfO₂, of about 9.5 g/cm³, with 6 Å of amorphous SiO₂ between them on each side. Each SiO₂ layer was melted with four N atoms (3.4×10¹⁴ cm⁻²) among its 14 Si, and all ended within about 2 Å of the HfO₂, bonded to both Si and Hf. The band edges are taken as the pure oxides'. The channel's two faces have 24 Si–O and 4 Si–H bonds, and 2 Si–Si between their own atoms. The film has just enough oxygen to close every shell. The learned potentials NEP89 and PET-MAD melted the film and cooled it over about 160 ps, with restraints that kept the faces' chosen bonds, the layers and a small dipole, and kept it from crystallising. It was chosen from several such quenches for a clean gap and a weak field in the channel, in r²SCAN. r²SCAN made and undid 72 defects in it, to let it settle, and relaxed its atoms and its period. A real interface has many local structures, and this is only one model.", "method": "XPS binding energies by ΔSCF in VASP 6.6.1, with plane waves to 420 eV and PAW potentials, in the screened hybrid HSE06, the meta-GGA r²SCAN and the GGA PBEsol, each self-consistent. A binding energy is the total energy with one core electron taken from one atom, less the ground state's, with the atoms held. The valence electrons relax about the hole. The hole is spherical and has no spin, and the other core electrons are frozen, so there are no multiplets, spin–orbit splittings, satellites or widths. The structures were relaxed beforehand in our DFT code's HSE06. The runs have the one k-point (¼, ¼, ¼). The electron leaves the cell, and the hole's periodic images are removed by this study's own solution of Komsa and Pasquarello's model, with the layers' calculated optical permittivities. That leaves a lone hole at its nearest interface, with the thick layer on each side going on for ever, and with any layer of under 8.5 Å between them as it is. No layer has free carriers. The defect has the lowest form that a search found near its site, from starts that were built by rule or proposed by learned potentials. It's named as it was built, and its bonds show what it became. Only a few of the added and near atoms have a hole. Most near ones were picked for a bond to an added atom or for the largest change of their potential in our DFT code, so they aren't typical. Each charge has the spin that a search for lower electronic states found in our DFT code, and keeps it with the hole. Of the charges that stayed at the defect, those given are up to three that HSE06 has lowest as the Fermi level crosses the gap of Si, with the one at its top, and the neutral one of a bare O vacancy. None under −4 was tried, and those over +4 only for some impurities and added protons. The defect's own images are removed by that model too, with static permittivities, and its cell is lined up with the clean stack at the far atoms. The PAW files are H, Hf_sv_GW, N, O and Si_GW. VASP's warning from BRMIX comes once, as a charged cell's run starts from neutral atoms' densities, and is harmless there. Where mixing didn't settle, a run went on by direct minimisation, and any error from FEXCP is that first try's.", "known_errors": "Against measurements, this study's HSE06 values (r²SCAN's at metals) were off on average by 0.32 eV (28.4%) in 55 shifts of atoms at interfaces or defects (with the right sign in 50 of the 51 of 0.3 eV or more), 0.33 eV (12.1%) in 16 shifts between layers (with the right sign in 16 of the 16 of 0.3 eV or more) and 0.42 eV (42% of a typical shift of 1 eV) in 38 lines counted from another element's or from a metal's Fermi level. Our marks are 25% with nine right signs in ten for each of the first two groups, and 0.5 eV for the third. By those, the first misses. Without GeO₂'s values, whose miss led us to change Ge's PAW file, the first group was 0.29 eV (26.6%) off, and the first misses. 49 more measured values have no calculated one. A measured peak's assignment to a bonding is itself often inferred, and some were measured on another shell, as Ga's and Ge's 3d. Of the shifts in the first two groups, Si's 36 were 0.20 eV (10.8%) off; O's 12 were 0.50 eV (32.1%) off. As a test of the frozen core, HSE06's shifts between gas molecules were set against all-electron ΔSCF in PySCF: Si 2p was, on average over 5 shifts, 0.26 eV (12%) too large; O 1s was, on average over 15 shifts, 0.02 eV (1%) off. In r²SCAN, a cell of twice the area moved six shifts in three clean stacks by up to 0.04 eV (4% of a shift of 1 eV), and a 4 × 4 mesh of k-points by up to 0.01. A shift between two layers includes this model's interface dipole. Its error can only be judged from the band offsets, which have the functional's own error too. Over this study's defects the size checks average 0.02, 0.03 and 0.07 eV at charges 0, ±1 and ±2 (about 9, 3 and 6% of the initial-state changes), though far-reaching forms have none. At ±3 and ±4, where few have one, the correction for the defect's images averages 0.4 eV (25%). No higher charge has one, so those are the least sure. ", "notes": ["An unpaired electron splits the lines of the atoms that it lies on, and the values are of the mean.", "A hole and its periodic images can pull an empty level under the filled ones, and the lowest state then has electrons in that level, which sudden photoemission need not put there. Where that happened or was likely, or the run didn't settle, the value is instead that of the state which direct minimisation reaches from the ground state's orbitals, with no empty bands, of which VASP warns. That is so in PBEsol for O140 in the clean stack, O263 in the clean stack and O231 in the clean stack.", "No value is given where it wasn't run, as r²SCAN's hole had drawn electrons into an empty level. That is so in HSE06 for Si4 in charge +1 and Si4 in charge 0.", "No value is given where the hole pulls an empty level under the filled ones, and draws electrons into it, which sudden photoemission need not do. That is so in r²SCAN and PBEsol for Si4 in charge +1 and Si4 in charge 0, and in PBEsol for O115 in charge 0.", "No value is given where the far atoms' levels don't move as a lone hole would move them, so that its images can't be removed. That is so in PBEsol for O115 in charge +1."], "conventions": "A shift is positive where the binding energy is higher, and counts from a layer's mean line in the clean stack: Si 2p from that of the Si and O 1s from that of the amorphous SiO₂ between interfaces 1 and 2. A mean line is that of the layer's regular inner atoms, with their mean initial state and the mean screening of up to three of them. A shift's initial-state part is that of the core's Kohn–Sham level in the ground state, and its final-state part is the rest, which comes from how the hole is screened. Each binding energy is calculated as a difference from the same line in a gas, and put on an absolute scale by the measured Si 2p at 107.3 eV in SiH₄ (as given in Ozaki, arXiv:1607.05544, 2016) and O 1s at 539.9 eV in H₂O (as given in Huang, J. Chem. Theory Comput., 20, 7990, 2024). A shift uses no measured value. The valence edge of Si is its bulk's, at the layer's middle in the clean stack, in each functional's own bands, and a crystal's includes spin–orbit coupling. Its distance from this cell's last filled level is our DFT code's, with r²SCAN's for PBEsol. A measurement from the Fermi level is higher by that level's height over the edge. An IAO charge is an atom's charge in our DFT code's intrinsic atomic orbitals, in HSE06, without the hole. Atoms keep their numbers in the clean stack. A depth counts from the plane that divides two layers, which an interface's own atoms can lie on either side of. Interface 1 is the upper (001) face of Si under SiO₂. Interface 2 is the first interface of SiO₂ with HfO₂. Interface 3 is the second interface of SiO₂ with HfO₂. Interface 4 is the lower (001) face of Si under SiO₂. Added atoms follow the last. A change is an atom's binding energy with the defect, less its own in the clean stack. Places in Å count from the defect's centre, with z across the layers. In the model of the images the defect is three Gaussian charges of either sign, at that centre and 4 Å above and below it, which add up to its own and are fitted to the far atoms' levels. A size check is what a cell of twice the area, relaxed again, would add to a line's initial-state part, going by the potential at that atom in our DFT code's HSE06. The values don't include it.", "mean_lines_of_the_clean_stack": [{"line": "Si 2p", "layer": "Si", "inner_atoms": 61, "of_which_a_hole_counts_in_the_mean": 1, "shift_eV": "the zero", "Si 2p binding energy from the valence edge of Si, eV": {"HSE06": 99.12, "r²SCAN": 99.26, "PBEsol": 99.57}, "standard_deviation_of_their_initial_state_shifts_in_PBEsol_eV": 0.08, "slope_of_the_layer's_initial_state_shifts_along_z_in_PBEsol_eV_per_nm": -0.06, "part of the line that is screening by the other layers, in the continuum model, eV": 0.03}, {"line": "Si 2p", "layer": "amorphous SiO₂ between interfaces 1 and 2", "inner_atoms": 7, "of_which_a_hole_counts_in_the_mean": 3, "shift_eV": {"HSE06": 3.66, "r²SCAN": 3.75, "PBEsol": 3.36}, "Si 2p binding energy from the valence edge of Si, eV": {"HSE06": 102.78, "r²SCAN": 103.01, "PBEsol": 102.93}, "standard_deviation_of_their_initial_state_shifts_in_PBEsol_eV": 0.27, "slope_of_the_layer's_initial_state_shifts_along_z_in_PBEsol_eV_per_nm": -0.08, "part of the line that is screening by the other layers, in the continuum model, eV": -0.56}, {"line": "O 1s", "layer": "amorphous SiO₂ between interfaces 1 and 2", "inner_atoms": 15, "of_which_a_hole_counts_in_the_mean": 3, "shift_eV": "the zero", "O 1s binding energy from the valence edge of Si, eV": {"HSE06": 531.75, "r²SCAN": 532.05, "PBEsol": 532.21}, "standard_deviation_of_their_initial_state_shifts_in_PBEsol_eV": 0.22, "slope_of_the_layer's_initial_state_shifts_along_z_in_PBEsol_eV_per_nm": -0.08, "part of the line that is screening by the other layers, in the continuum model, eV": -0.54}, {"line": "O 1s", "layer": "amorphous HfO₂", "inner_atoms": 31, "of_which_a_hole_counts_in_the_mean": 3, "shift_eV": {"HSE06": -1.16, "r²SCAN": -1.21, "PBEsol": -1.13}, "O 1s binding energy from the valence edge of Si, eV": {"HSE06": 530.59, "r²SCAN": 530.84, "PBEsol": 531.08}, "standard_deviation_of_their_initial_state_shifts_in_PBEsol_eV": 0.3, "slope_of_the_layer's_initial_state_shifts_along_z_in_PBEsol_eV_per_nm": 0.18, "part of the line that is screening by the other layers, in the continuum model, eV": 0.01}, {"line": "Si 2p", "layer": "amorphous SiO₂ between interfaces 3 and 4", "inner_atoms": 9, "of_which_a_hole_counts_in_the_mean": 3, "shift_eV": {"HSE06": 3.77, "r²SCAN": 3.86, "PBEsol": 3.47}, "Si 2p binding energy from the valence edge of Si, eV": {"HSE06": 102.89, "r²SCAN": 103.12, "PBEsol": 103.05}, "standard_deviation_of_their_initial_state_shifts_in_PBEsol_eV": 0.35, "slope_of_the_layer's_initial_state_shifts_along_z_in_PBEsol_eV_per_nm": 0.25, "part of the line that is screening by the other layers, in the continuum model, eV": -0.54}, {"line": "O 1s", "layer": "amorphous SiO₂ between interfaces 3 and 4", "inner_atoms": 15, "of_which_a_hole_counts_in_the_mean": 3, "shift_eV": {"HSE06": 0.31, "r²SCAN": 0.31, "PBEsol": 0.29}, "O 1s binding energy from the valence edge of Si, eV": {"HSE06": 532.06, "r²SCAN": 532.36, "PBEsol": 532.5}, "standard_deviation_of_their_initial_state_shifts_in_PBEsol_eV": 0.26, "slope_of_the_layer's_initial_state_shifts_along_z_in_PBEsol_eV_per_nm": 0.25, "part of the line that is screening by the other layers, in the continuum model, eV": -0.55}], "the_same_atoms_in_the_clean_stack": [{"atom": "Si4", "place": "0.5 Å into the Si from interface 4", "bonds_angstrom": {"H114": 1.477, "Si15": 2.363, "Si10": 2.366, "Si5": 2.407}, "iao_charge": 0.08, "Si 2p shift, eV": {"HSE06": 0.19, "r²SCAN": 0.19, "PBEsol": 0.13}, "parts_of_PBEsol's_shift_eV": {"initial_state": -0.07, "final_state": 0.2}}, {"atom": "O115", "place": "1.2 Å into the amorphous SiO₂ from interface 4", "bonds_angstrom": {"Si243": 1.635, "Si5": 1.694}, "bond_angles_degrees": [144], "iao_charge": -0.89, "O 1s shift, eV": {"HSE06": -0.21, "r²SCAN": -0.22, "PBEsol": -0.23}, "parts_of_PBEsol's_shift_eV": {"initial_state": 0.44, "final_state": -0.67}}], "with_the_defect": [{"charge": "+1", "net_spin_moment_mu_B": 0, "Fermi levels at which our DFT code's HSE06 has it lowest of the charges that stayed at the defect, in eV over the valence edge of Si where that layer comes nearest, in a gap of 1.13 eV": [0.0, 0.01], "place": "0.8 Å into the Si from interface 4", "broken_bonds_angstrom": {"N159–Hf205": 3.07}, "atoms_with_a_hole": [{"atom": "Si4", "which": "0.0 Å from the defect's centre", "place": "0.8 Å into the Si from interface 4", "bonds_angstrom": {"Si10": 2.306, "Si15": 2.329, "Si5": 2.436}, "bond_angles_degrees": [113, 117, 121], "iao_charge": 0.23, "size_check_eV": 0.01}, {"atom": "O115", "which": "3.5 Å from the defect's centre", "place": "1.2 Å into the amorphous SiO₂ from interface 4", "bonds_angstrom": {"Si243": 1.65, "Si5": 1.667}, "bond_angles_degrees": [145], "iao_charge": -0.88, "O 1s shift, eV": {"HSE06": -0.01, "r²SCAN": -0.23}, "change_eV": {"HSE06": 0.2, "r²SCAN": -0.01}, "size_check_eV": 0.03}], "near_atoms_angstrom": {"Si4": [0.0, 0.0, 0.0], "Si10": [-2.04, 0.78, 0.74], "Si15": [0.74, -2.01, 0.91], "Si5": [1.82, 1.53, -0.52], "Si18": [-0.55, 2.05, 2.16], "Si23": [2.1, -0.71, 2.38], "O115": [2.5, 1.4, -2.04], "O113": [-2.51, -2.38, -0.74], "Si13": [0.82, 3.39, 0.7], "Si14": [3.39, 0.65, 0.98], "O168": [-2.17, -0.8, -2.86], "O289": [-0.57, -2.81, -2.43], "Si29": [0.72, 0.7, 3.63], "Si242": [-2.09, -2.3, -2.28], "Si7": [2.31, -3.19, -0.45], "Si1": [-3.09, 2.51, -0.54], "Si19": [-3.35, -0.59, 2.19]}, "PBEsol's initial-state changes of the near atoms' lines, with no hole, eV": {"Si4 2p": 1.17, "Si10 2p": 0.49, "Si15 2p": 0.47, "Si5 2p": 0.53, "Si18 2p": 0.52, "Si23 2p": 0.35, "O115 1s": 0.38, "O113 1s": 0.2, "Si13 2p": 0.37, "Si14 2p": 0.37, "O168 1s": 0.14, "O289 1s": 0.21, "Si29 2p": 0.28, "Si242 2p": 0.15, "Si7 2p": 0.36, "Si1 2p": 0.29, "Si19 2p": 0.28}}, {"charge": "0", "net_spin_moment_mu_B": 1, "hirshfeld_spins_in_dft's_HSE06": {"Si4": 0.55}, "Fermi levels at which our DFT code's HSE06 has it lowest of the charges that stayed at the defect, in eV over the valence edge of Si where that layer comes nearest, in a gap of 1.13 eV": [0.01, 0.92], "place": "0.5 Å into the Si from interface 4", "atoms_with_a_hole": [{"atom": "Si4", "which": "0.0 Å from the defect's centre", "place": "0.5 Å into the Si from interface 4", "bonds_angstrom": {"Si15": 2.346, "Si10": 2.348, "Si5": 2.402}, "bond_angles_degrees": [109, 111, 114], "iao_charge": -0.03, "size_check_eV": 0.0}, {"atom": "O115", "which": "3.4 Å from the defect's centre", "place": "1.2 Å into the amorphous SiO₂ from interface 4", "bonds_angstrom": {"Si243": 1.635, "Si5": 1.691}, "bond_angles_degrees": [144], "iao_charge": -0.89, "O 1s shift, eV": {"HSE06": -0.22, "r²SCAN": -0.24}, "change_eV": {"HSE06": -0.01, "r²SCAN": -0.02}, "size_check_eV": 0.0}], "near_atoms_angstrom": {"Si4": [0.0, 0.0, 0.0], "Si15": [0.77, -1.88, 1.17], "Si10": [-1.9, 0.89, 1.05], "Si5": [1.81, 1.57, -0.22], "Si18": [-0.57, 2.21, 2.5], "O113": [-2.47, -2.3, -0.43], "Si23": [2.1, -0.61, 2.65], "O115": [2.55, 1.52, -1.73], "O168": [-2.21, -0.74, -2.58], "O289": [-0.55, -2.73, -2.17], "Si242": [-2.07, -2.22, -1.97], "Si13": [0.84, 3.46, 1.01], "Si14": [3.41, 0.75, 1.27], "Si7": [2.33, -3.1, -0.14], "Si1": [-3.03, 2.56, -0.21], "O110": [3.42, -1.98, -0.59], "Si29": [0.72, 0.82, 3.9]}, "PBEsol's initial-state changes of the near atoms' lines, with no hole, eV": {"Si4 2p": 0.26, "Si15 2p": 0.04, "Si10 2p": 0.03, "Si5 2p": 0.07, "Si18 2p": 0.03, "O113 1s": -0.01, "Si23 2p": 0.03, "O115 1s": 0.0, "O168 1s": 0.02, "O289 1s": 0.02, "Si242 2p": 0.0, "Si13 2p": 0.02, "Si14 2p": 0.01, "Si7 2p": -0.02, "Si1 2p": -0.03, "O110 1s": -0.01, "Si29 2p": -0.01}}, {"charge": "−1", "net_spin_moment_mu_B": 0, "Fermi levels at which our DFT code's HSE06 has it lowest of the charges that stayed at the defect, in eV over the valence edge of Si where that layer comes nearest, in a gap of 1.13 eV": [0.92, 1.13], "place": "0.2 Å into the Si from interface 4", "atoms_with_a_hole": [{"atom": "Si4", "which": "0.0 Å from the defect's centre", "place": "0.2 Å into the Si from interface 4", "bonds_angstrom": {"Si15": 2.378, "Si10": 2.38, "Si5": 2.405}, "bond_angles_degrees": [101, 101, 105], "iao_charge": -0.31, "Si 2p shift, eV": {"HSE06": -1.32, "r²SCAN": -1.29, "PBEsol": -1.13}, "parts_of_PBEsol's_shift_eV": {"initial_state": -1.08, "final_state": -0.05}, "change_eV": {"HSE06": -1.5, "r²SCAN": -1.48, "PBEsol": -1.26}, "parts_of_PBEsol's_change_eV": {"initial_state": -1.01, "final_state": -0.25}, "size_check_eV": -0.01}, {"atom": "O115", "which": "3.4 Å from the defect's centre", "place": "1.2 Å into the amorphous SiO₂ from interface 4", "bonds_angstrom": {"Si243": 1.621, "Si5": 1.718}, "bond_angles_degrees": [144], "iao_charge": -0.89, "O 1s shift, eV": {"HSE06": -0.74, "r²SCAN": -0.73, "PBEsol": -0.7}, "parts_of_PBEsol's_shift_eV": {"initial_state": -0.03, "final_state": -0.67}, "change_eV": {"HSE06": -0.52, "r²SCAN": -0.51, "PBEsol": -0.46}, "parts_of_PBEsol's_change_eV": {"initial_state": -0.47, "final_state": 0.01}, "size_check_eV": -0.01}], "near_atoms_angstrom": {"Si4": [0.0, 0.0, 0.0], "Si15": [0.82, -1.7, 1.44], "Si10": [-1.73, 0.94, 1.33], "Si5": [1.81, 1.58, 0.11], "O113": [-2.39, -2.24, -0.1], "O168": [-2.24, -0.69, -2.31], "O289": [-0.51, -2.68, -1.93], "Si242": [-1.99, -2.14, -1.64], "O115": [2.63, 1.61, -1.4], "Si18": [-0.51, 2.3, 2.81], "Si23": [2.17, -0.53, 2.96], "O141": [-1.07, 1.35, -3.36], "Si7": [2.37, -2.98, 0.2], "Si13": [0.92, 3.52, 1.32], "Si14": [3.47, 0.84, 1.59], "Si1": [-2.93, 2.62, 0.12], "O110": [3.5, -1.9, -0.27]}, "PBEsol's initial-state changes of the near atoms' lines, with no hole, eV": {"Si4 2p": -1.01, "Si15 2p": -0.47, "Si10 2p": -0.49, "Si5 2p": -0.53, "O113 1s": -0.28, "O168 1s": -0.24, "O289 1s": -0.31, "Si242 2p": -0.21, "O115 1s": -0.47, "Si18 2p": -0.41, "Si23 2p": -0.39, "O141 1s": -0.15, "Si7 2p": -0.4, "Si13 2p": -0.38, "Si14 2p": -0.37, "Si1 2p": -0.37, "O110 1s": -0.36}}], "agreement_of_the_functionals_on_the_changes": {"margin": 0.1, "all methods": {"on_each_atom's_sign": {"agree": 2, "disagree": 0, "too_close_to_tell": 2}, "on_each_pair's_order": {"agree": 5, "disagree": 0, "too_close_to_tell": 1}}, "r²SCAN against HSE06": {"on_each_atom's_sign": {"agree": 2, "disagree": 0, "too_close_to_tell": 2}, "on_each_pair's_order": {"agree": 5, "disagree": 0, "too_close_to_tell": 1}, "mean_difference": -0.0475, "mean_absolute_difference_as_percent_of_the_mean_size": 11.2, "mean_absolute_difference_in_changes_between_atoms_as_percent_of_their_mean_size": 12.7}, "PBEsol against HSE06": {"on_each_atom's_sign": {"agree": 2, "disagree": 0}, "on_each_pair's_order": {"agree": 1, "disagree": 0}, "mean_difference": 0.15, "mean_absolute_difference_as_percent_of_the_mean_size": 14.9, "mean_absolute_difference_in_changes_between_atoms_as_percent_of_their_mean_size": 18.4}}, "median minutes for one hole on 32 CPUs, with each functional starting from the last one's orbitals": {"PBEsol": 8.8, "r²SCAN": 10.8, "HSE06": 59.1}, "run_times": ["single points of the ground state in VASP, in PBEsol, then r²SCAN, then HSE06, 4 runs (290 to 291 atoms): 4,265 to 6,693 s each on 32 vCPUs (AMD EPYC).", "single points with a core hole in VASP, in PBEsol, then r²SCAN, then HSE06, 22 runs (290 to 291 atoms): 2,937 to 16,960 s each on 32 vCPUs (AMD EPYC, Intel Xeon).", "single points with a core hole and no empty bands in VASP, from PBEsol's ground state, in PBEsol, 3 runs (291 atoms): 565 to 621 s each on 32 vCPUs (Intel Xeon).", "single points with a core hole in VASP, in PBEsol, then r²SCAN, 2 runs (290 atoms): 2,357 to 2,900 s each on 32 vCPUs (AMD EPYC)."]}